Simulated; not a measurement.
{"formula": "Cs2Pa3ReO12", "space_group": "R-3m", "property": "band gap", "method": {"name": "HSE06, without phonons or spin–orbit coupling, but for the values that name the coupling", "program": "dft", "known_error": "In our three tests on gaps that end in an empty f level, HSE06 without spin–orbit coupling lay 0 to 1.1 eV above the measured optical gap."}, "notes": ["The change that spin–orbit coupling makes to the gap is from HSE06 made self-consistent with it.", "Coordinates of k are in the reciprocal axes of the conventional cell.", "The remaining notes are on the crystal's structure and ground state.", "Few compounds of Pa have been made, so a missing competing phase is likelier than usual."], "structure": {"cell": {"a": 7.969, "c": 18.974}, "sites": [["Cs", "6c", 0, 0, 0.3781], ["Pa", "9d", 0.5, 0, 0.5], ["Re", "3a", 0, 0, 0], ["O", "18h", 0.1112, 0.8888, 0.944], ["O", "18h", 0.1276, 0.8724, 0.1931]], "relaxed_in": "r²SCAN", "starting_structure": "a calculated one from the Alexandria database"}, "values": {"band_gap_eV": 3.31, "gap_type": "indirect", "valence_top_at": "zone-boundary point k = (0, 0, 1.5)", "conduction_bottom_at": "zone-boundary point k = (0.5, 0, 0.5)", "least_direct_gap_eV": 3.42, "least_direct_gap_at": "zone-boundary point k = (0.5, 0, 0.5)", "band_gap_with_spin_orbit_eV": 3.03, "least_direct_gap_with_spin_orbit_eV": 3.07}, "ground_state": {"method": "r²SCAN", "program": "dft", "energy_above_hull_meV_per_atom": 68, "band_gap_eV": 2.31, "band_gap_with_spin_orbit_eV": 2.04, "magnetic_order": "none"}, "run_times": {"this_property": ["HSE06 single point with band energies, 2 runs (18 atoms): 62 s (16 k-points, bands at 2 k-points) and 2.5 min (3×3×3 k-mesh, bands at 5 k-points) on 16 vCPUs (Intel Xeon).", "HSE06+SOC single point with band energies (18 atoms, 16 k-points, bands at 2 k-points): 2.8 min on 32 vCPUs (Intel Xeon).", "Together these used 2.4 vCPU-hours."]}}